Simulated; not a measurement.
{"material": "amorphous C₄₅N₂₃Si₁₇H₁₅ at 3.127 g/cm³", "nominal_atomic_percent": {"C": 45.0, "H": 15.0, "N": 23.0, "Si": 17.0}, "how_its_cells_were_made": "Learned potentials (NEPs) cooled 6 melts of about 112 atoms (starting temperature 4000 K) at 8.8 to 35 K/ps, at the stated density. Of several coolings of each, the amorphous one of lowest energy was annealed by the learned potential PET-MAD. The amorphous ones were 6 from NEP89. VASP, in r²SCAN+rVV10 without spin, then relaxed each glass's atoms at 0 K. Springs hindered gas molecules from forming while it was hot. The density is an input. So fast a quench leaves far more dangling bonds than a real film has, and the composition may really crystallise or unmix.", "caution": "Some of these results are doubtful; see the notes after them.", "cell": "Number 2 of 6. One cell's values scatter about the glass's.", "atoms_in_the_cell": {"C": 50, "H": 16, "N": 26, "Si": 19}, "structure": {"method": "A learned potential's quench, last relaxed in r²SCAN+rVV10 by our DFT code.", "cubic_cell_side_angstrom": 9.3, "positions_angstrom": {"C": [[0.58, 1.44, 6.07], [6.09, 2.21, 7.64], [1.38, 4.15, 7.02], [8.17, 3.66, 6.55], [7.43, 3.99, 8.68], [8.97, 3.89, 8.72], [2.03, 3.33, 1.22], [2.72, 0.25, 6.34], [2.21, 2.0, 8.08], [1.39, 4.51, 4.48], [3.27, 3.69, 5.68], [3.72, 0.26, 0.05], [3.82, 3.77, 8.03], [4.23, 3.37, 6.67], [2.71, 5.5, 0.6], [9.2, 5.16, 1.64], [9.28, 4.08, 7.27], [1.51, 2.07, 3.68], [5.88, 0.71, 8.05], [2.23, 3.48, 3.63], [3.57, 1.52, 8.58], [7.38, 2.91, 7.54], [1.73, 1.89, 1.21], [2.11, 7.21, 6.7], [5.7, 2.44, 9.16], [2.39, 4.0, 2.3], [5.25, 2.52, 6.48], [4.49, 0.71, 7.7], [9.19, 2.33, 9.04], [5.87, 0.91, 0.25], [7.24, 0.64, 0.8], [0.83, 8.47, 5.28], [6.91, 3.1, 0.43], [0.78, 1.78, 2.37], [4.08, 0.01, 6.66], [2.84, 5.31, 1.95], [7.9, 9.01, 6.08], [2.28, 3.62, 8.1], [3.48, 3.51, 4.38], [1.92, 4.28, 0.12], [2.2, 8.42, 5.66], [8.18, 1.83, 8.17], [1.17, 1.54, 9.14], [0.4, 2.1, 4.67], [4.27, 2.78, 9.12], [7.87, 1.9, 0.31], [0.01, 0.08, 5.79], [1.96, 4.17, 5.82], [1.91, 1.28, 6.77], [0.45, 4.84, 0.23]], "H": [[2.89, 8.12, 4.89], [0.69, 5.66, 2.18], [2.65, 1.37, 1.48], [8.44, 5.92, 1.48], [8.22, 0.86, 7.75], [7.79, 8.02, 5.66], [7.87, 8.73, 7.13], [8.78, 6.88, 6.66], [9.27, 1.98, 6.73], [1.74, 6.36, 6.15], [0.1, 2.59, 2.19], [4.14, 4.76, 8.27], [8.94, 1.43, 4.28], [2.27, 1.31, 3.87], [3.92, 3.07, 0.81], [6.38, 9.13, 7.69]], "N": [[2.31, 8.2, 2.74], [3.39, 6.8, 7.22], [5.22, 6.51, 9.08], [0.25, 7.99, 0.66], [6.63, 6.21, 4.13], [1.18, 7.5, 7.75], [8.9, 7.38, 3.22], [1.58, 5.9, 4.1], [8.7, 6.28, 5.86], [8.53, 4.23, 2.57], [4.71, 3.67, 3.83], [9.27, 0.61, 2.49], [5.65, 1.78, 5.39], [2.89, 8.51, 0.02], [4.98, 8.5, 5.92], [6.0, 5.83, 6.64], [7.84, 6.92, 8.5], [4.8, 0.12, 0.79], [6.77, 9.09, 3.72], [4.5, 7.3, 2.44], [4.17, 0.99, 3.22], [6.96, 7.39, 1.62], [5.76, 4.97, 2.04], [7.71, 3.95, 5.27], [4.07, 6.14, 4.59], [6.8, 2.32, 3.0]], "Si": [[0.21, 6.56, 8.8], [0.67, 8.38, 2.4], [7.54, 0.85, 2.61], [3.97, 8.9, 2.42], [5.26, 2.09, 3.73], [5.23, 5.29, 3.67], [6.95, 3.76, 2.09], [1.29, 8.89, 8.82], [3.53, 6.83, 8.9], [7.24, 7.51, 3.27], [5.56, 6.52, 1.42], [6.55, 5.79, 8.24], [4.65, 6.78, 6.03], [6.3, 0.19, 5.33], [7.78, 8.18, 0.43], [2.99, 6.6, 3.25], [0.36, 6.9, 4.63], [7.24, 5.57, 5.53], [9.03, 3.76, 4.19]]}}, "density": {"method": "It's an input.", "g_per_cm3": 3.13}, "pressure": {"method": "The static pressure at that density, in r²SCAN+rVV10 by our DFT code.", "known_error": "It was within 1.5 GPa of VASP's in 19 films. It depends on the quench, and isn't a prediction of a deposited film's stress.", "caution": "Some of these results are doubtful; see the notes after them.", "gpa": 22.2, "notes_on_the_results": {"caution": ["At this density the quenched network is strongly compressed, so the values below aren't those of a film that is free of stress."]}}, "thermal_conductivity": {"method": "Calculated by the harmonic theory of Allen and Feldman, in r²SCAN+rVV10 without spin, by our plane-wave PAW DFT code. That relaxed the cell's atoms again at its volume, to 0.003 eV/Å, and found its force constants by perturbation theory, at 500 eV and the k-point (¼, ¼, ¼). They were interpolated to 4×4×4 wavevectors, with the long-ranged forces of the Born charges. A mode's diffusivity sums its couplings to the others by the heat flux, and we gave that sum's delta function a Gaussian's standard deviation of 2.5 meV, which is four spacings of the lower half of the modes. The modes have Bose–Einstein statistics, and the structure is frozen at every temperature. Anharmonicity, the long free paths of sound waves, any electrons' heat and a film's interfaces are left out.", "known_error": "It failed its check, and can read far too low. For 17 films of silicon nitride, silicon and carbon at room temperature, it gave a median 0.7 of the measured value, and 0.4 to 1.0 for eight in ten. It told them apart no better than one constant does. Hydrogenated silicon came out at a third of the measured value, and a bulk diamond-like carbon at under a tenth. Three carbon films read 0.8 to 1.5 at room temperature, and 0.4 to 0.9 at 100 K.", "cautions": ["Some of these results are doubtful; see the notes after them."], "at_300_k_w_per_m_k": 1.51, "along_x_y_and_z_at_300_k_w_per_m_k": [1.71, 1.3, 1.52], "by_temperature_w_per_m_k": {"100 K": 0.469, "150 K": 0.811, "200 K": 1.1, "250 K": 1.33, "300 K": 1.51, "400 K": 1.77, "500 K": 1.93, "600 K": 2.03}, "notes_on_the_results": {"cautions": ["In this cell, halving or doubling the Gaussian changes the value at 300 K by 10%.", "In this cell, halving or doubling the Gaussian changes the value at 100 K by 29%."]}}, "dielectric_response": {"method": "Perturbation theory in r²SCAN+rVV10 by our DFT code, on a shifted 2×2×2 mesh, with the ions' part from the harmonic modes at Γ. One soft mode can dominate that part in a cell.", "known_error": "These weren't checked against measurements, and defect levels in a quenched cell's gap can inflate them. In 16 cells the electronic constant was a median 7% above that of a method in VASP, and the static one 11%.", "electronic_dielectric_constant": 5.8, "static_dielectric_constant": 8.85, "mean_born_charges_e": {"C": -0.04, "H": 0.1, "N": -2.53, "Si": 3.49}}, "notes_on_the_results": {"caution": ["Some or all of this glass's cells have partly unmixed, into domains about as wide as a cell. So the values can depend on the cell's size, and needn't be a uniform glass's."]}, "run_times": ["r²SCAN+rVV10 relaxation, perturbation theory with a field and Allen–Feldman sums in our DFT code (111 atoms): 499 s on 16 vCPUs (AMD EPYC)."]}